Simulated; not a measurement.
{"formula": "InNbO4", "space_group": "C2/m", "property": "point defect", "of": {"defect": "Ni on Nb's site"}, "method": {"name": "r²SCAN supercell at one k-point, searched from several starting structures in PBEsol, relaxed in VASP, given its energies by single points in our DFT code, corrected for its size, and set against HSE06's band edges", "program": "VASP 6.6.1 for the supercells' structures, with our DFT code for their energies, our DFT code for the band edges and the permittivity, and pydefect 0.10.1 for the correction", "known_error": "Twenty-nine levels of Ti to Cu, nearly all in tetrahedral semiconductors, were 0.2 eV from measured ones on average, but both in gaps of over 3.5 eV were 0.8 too high; formation energies were 0.5 eV off for Schottky and Frenkel pairs, nearly all in halides, and a like calculation of neutral oxygen vacancies was 0.8 eV off. All those tests but the oxygen vacancies' had VASP's energies for the supercells, and not our DFT code's. The cells weren't relaxed again in our DFT code, which would usually change the energies only slightly. A capture's relaxation and emission peak are more sensitive to that."}, "notes": ["Charges from +3 to −3 were calculated, in a supercell of 72 atoms whose images lie 9.9 Å apart. There, at one mean-value k-point, away from Γ, VASP relaxed 38 defect structures with PBEsol, and then, with r²SCAN, the best at each charge that the defect held. A relaxation stops, often at its first step in the second functional, once it is predicted to gain under 4 meV more in the first or 8 meV in the second, and that gain is counted. One that runs out of steps may have up to 50 meV left. The size correction (after Kumagai and Oba) uses a static permittivity of 11 to 32 by axis.", "Where Ni has a partly filled d or f shell, its levels are less sure, since r²SCAN misplaces such a shell.", "The remaining notes are on the crystal's structure and ground state.", "In a wide-gap oxide of Ti, V, Nb, Ta, Mo or W, the gap in r²SCAN is typically 0 to 15% below the measured edge of absorption, by our tests."], "caution": "Some of these results are doubtful; see the notes after them.", "values": {"host_band_gap_eV": 5.05, "stable_charges": [3, 2, 1, -1, -2, -3], "further_charges_may_be_stable": true, "transition_levels": [{"charges": "+3/+2", "above_valence_band_eV": 0.36, "below_conduction_band_eV": 4.69}, {"charges": "+2/+1", "above_valence_band_eV": 1.13, "below_conduction_band_eV": 3.92}, {"charges": "+1/-1", "above_valence_band_eV": 1.85, "below_conduction_band_eV": 3.2}, {"charges": "-1/-2", "above_valence_band_eV": 2.14, "below_conduction_band_eV": 2.92}, {"charges": "-2/-3", "above_valence_band_eV": 3.39, "below_conduction_band_eV": 1.67}], "formation_energy_with_fermi_level_at_valence_band_top_eV": {"+3": 1.23, "+2": 1.59, "+1": 2.73, "0": 4.63, "-1": 6.44, "-2": 8.57, "-3": 11.96}, "formation_energy_with_fermi_level_in_mid_gap_eV": 3.52, "growth_for_these_energies": {"favours_the_defect": "most", "chemical_potentials_from_elements_at_0_K_eV": {"Ni": -1.54, "Nb": -7.41}, "in_equilibrium_with": ["O₂ gas at 1000 K and 1 bar", "solid In₂O₃ from the Materials Project", "solid NiNb₂O₆ from the Materials Project"]}, "unpaired_electrons": {"+3": 2, "+2": 1, "+1": 0, "-1": 2, "-2": 3, "-3": 2}, "capture_of_a_carrier": {"charge_before": -1, "captures": "electron", "zero_phonon_line_eV": 2.91, "relaxation_energy_eV": 1.02, "mean_phonon_energy_meV": 66, "huang_rhys_factor": 15.5, "classical_barrier_to_nonradiative_capture_eV": 0.88, "emission_peak_if_radiative_eV": 1.89, "emission_width_at_300_K_eV": 0.66}}, "structure": {"cell": {"a": 13.252, "b": 3.89, "c": 6.967, "beta": 107.35}, "sites": [["In", "4i", 0.1942, 0, 0.2986], ["Nb", "4i", 0.0985, 0, 0.7177], ["O", "4i", 0.0502, 0, 0.3695], ["O", "4i", 0.1312, 0, 0.9877], ["O", "4i", 0.2468, 0, 0.6472], ["O", "4i", 0.3731, 0, 0.3051]], "relaxed_in": "r²SCAN", "starting_structure": "a calculated one from the Open Quantum Materials Database"}, "ground_state": {"method": "r²SCAN", "program": "our DFT code", "energy_above_hull_meV_per_atom": 45, "magnetic_order": "none"}, "notes_on_the_results": {"notes": ["Aligned by the mean electrostatic potential, HSE06's valence-band top lies 0.71 eV below r²SCAN's, and its conduction-band bottom 0.40 eV above r²SCAN's, whose gap is 3.94 eV with the supercell's settings. Unless it is said below, a deep level stays put while those edges move, so its depth changes by that edge's shift.", "The formation energies and levels are from single points in our DFT code with r²SCAN, at the same k-point, on the structures that VASP relaxed: the perfect cell's and the defect's at charges of +3, +2, +1, 0, −1, −2 and −3. The elements' energies are our DFT code's too, as the chemical potentials are. The structures, the spins, the orbitals that decide which states count and the relaxation that follows a capture are VASP's. So are r²SCAN's own gap and band edges above, and the energy by which the perfect crystal traps a carrier, which therefore compares only roughly with the energies here.", "The level (+1/−1) takes more than one electron at once, but there the charge 0 lies 0.05 eV higher, so near that a negative U isn't shown.", "At a charge of −3, with two unpaired electrons and 84% of the atoms' spin on one Ni, it has 6 O at 1.88 to 2.22 Å, where Nb had 6 O at 1.80 to 2.32 Å. At a charge of −2, with three unpaired electrons and 66% of the atoms' spin on one Ni, it has 5 O at 1.79 to 2.08 Å, where Nb had 5 O at 1.80 to 2.16 Å. At a charge of −1, with two unpaired electrons and 81% of the atoms' spin on one Ni and one O, it has 6 O at 1.80 to 2.09 Å, where Nb had 5 O at 1.80 to 2.16 Å, and lies 0.3 Å off the site. At a charge of +1, it has 6 O at 1.84 to 1.90 Å, where Nb had 5 O at 1.80 to 2.16 Å, and lies 0.5 Å off the site, and one O atom has moved 1.0 Å off its site, and two O have formed a bond of 1.43 Å. At a charge of +2, with one unpaired electron and 82% of the atoms' spin on two O, it has 6 O at 1.80 to 1.92 Å, where Nb had 5 O at 1.80 to 2.16 Å, and lies 0.5 Å off the site, and one O atom has moved 1.1 Å off its site, and two O have formed a bond of 1.29 Å.", "At a charge of −1 the defect can capture an electron from the conduction-band bottom, which frees 2.91 eV. The atoms then move, by 2.4 amu^½ Å in mass-weighted distance, and give 1.02 eV to phonons, so the emission peaks at 1.89 eV. Of that relaxation, 0.35 eV is the correction for the cell's size, mostly for the ions' polarisation beyond it. The motion and its forces are only those within the cell. By the forces that set off that motion, the phonons' mean energy is 66 meV, and so the Huang–Rhys factor is 16. That makes the band 0.61 eV wide at half its height in the cold, and 0.66 eV at 300 K. The two states' parabolas cross 0.88 eV up, which is the classical barrier to capture without light. Any error in HSE06's gap passes into these energies. Stiff modes rule the phonons' mean energy, so the Huang–Rhys factor is a lower bound. This isn't the light of a transition within Ni's own d or f shells, which wasn't calculated. The electron is taken from its band's edge, though by this method it first traps itself in this crystal, by 0.53 eV, which would lower the zero-phonon line by as much. In our tests in GaN, this method's emission peaks were 0.15 to 0.9 eV too low.", "O₂ is taken as no richer than at 1000 K and 1 bar, and all else is at 0 K. With the Fermi level less than 1.07 eV below the conduction-band bottom its energy is below zero, so it would form until it had pushed the Fermi level back.", "The level (+3/+2) lies inside r²SCAN's own valence band, and would leave the gap if it moved with that edge to HSE06's. By this method, the last hole at a charge of +3 is bound hardly more deeply, if at all, than one that traps itself in the perfect crystal, which gains 0.64 eV with its self-interaction avoided. So it may belong or pass to the host, and that charge may not be stable. Its structure at a charge of +3 isn't described here, and may differ by bonds that are broken or made. Only the nearest neighbours are listed, so longer bonds may be left out. In such a compound of Nb, HSE06's gap may be too wide as well as too narrow, and the levels' depths err with it. The edges' error also passes into the formation energies of charged states, and of those with a shallow or localised carrier.", "The remaining notes are on the crystal's structure and ground state.", "The crystal lies 45 meV per atom above another structure of this formula, a measured one (COD 1524100) in space group P2/c."]}, "run_times": {"this_property": ["Our DFT code, r²SCAN single point (12 atoms, 72 k-points): 7 s on 4 vCPUs (Intel Xeon).", "Our DFT code, HSE06 single point with band energies (12 atoms, 36 k-points, bands at 5 k-points): 40 s on 16 vCPUs (Intel Xeon).", "Our DFT code, r²SCAN single point with band energies (12 atoms, 135 k-points, bands at 4 k-points): 13 s on 4 vCPUs (Intel Xeon).", "Our DFT code, r²SCAN DFPT Γ-point phonons, permittivity and Born charges with their ground state (12 atoms, 72 k-points, further k-points of its own for the field's response): 22 s on 16 vCPUs (AMD EPYC).", "pydefect, finite-size charge corrections, 47 runs: 2 to 3 s each on 4 vCPUs, summing to 1.8 min.", "Our DFT code, r²SCAN single point, 8 runs (72 atoms, 1 k-point): from 13 s to 3.0 min (spin-polarised, charged cell) on 4 vCPUs (Intel Xeon), summing to 13 min.", "Its runs, timed or not, include those on the perfect crystal, and any on an element, but not those behind its hull of competing phases."]}}